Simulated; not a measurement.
{"formula": "RbFeMo2O8", "space_group": "P-3m1", "property": "the optical frequencies, with the atoms that move in each", "method": {"name": "lattice dynamics at Γ, starting from the crystal as relaxed in PBE+D3", "program": "our DFT code", "run_in": "PBE+D3", "as_run": ["Our DFT code calculated the vibrations at Γ by perturbation theory in PBE+D3, for the relaxed crystal, in its magnetic order and averaged over that order's domains."], "in_general": "The harmonic frequencies at the zone centre of the primitive cell are calculated in the ground state's own method and magnetic order, for a metal or an insulator. They leave out the longitudinal shift, anharmonicity and the rest of the zone, so they can't show that a crystal is stable. Against 15 or more crystals' measurements, r²SCAN's and HSE06's highest frequency was typically 2 or 3% off, more if soft. Our DFT code gives the force constants, or VASP the forces on displaced atoms, from which our own scripts take them. The scripts impose the crystal's symmetry and the acoustic sum rule, and find the modes."}, "notes": ["Our DFT code calculated the vibrations at Γ by perturbation theory in PBE+D3, for the relaxed crystal, in its magnetic order and averaged over that order's domains."], "caution": "Some of these results are doubtful; see the notes after them.", "values": {"lowest_optical_vibration_at_Γ_in_cm⁻¹": -29, "highest_vibration_at_Γ_without_the_longitudinal_shift_in_cm⁻¹": 933}, "structure": {"cell": {"a": 5.746, "c": 7.626}, "sites": [["Rb", "1a", 0, 0, 0], ["Fe", "1b", 0, 0, 0.5], ["Mo", "2d", "1/3", "2/3", 0.2738], ["O", "2d", "1/3", "2/3", 0.0465], ["O", "6i", 0.1621, 0.8379, 0.3453]], "relaxed_in": "PBE+D3", "starting_structure": "a calculated one from the Materials Project"}, "notes_on_the_results": {"notes": ["Optical vibrations at Γ in cm⁻¹, each with the element that has the largest share of its kinetic energy: 29i (100% O), 37 (×2, 77% O), 53 (×2, 80% Rb), 89 (80% Rb), 124 (100% O), 132 (×2, 94% O), 133 (×2, 67% O), 148 (76% Mo), 202 (×2, 77% Fe), 244 (58% Fe), 281 (×2, 96% O), 323 (×2, 93% O), 332 (×2, 86% O), 341 (65% O), 346 (95% O), 352 (×2, 76% O), 723 (×2, 78% O), 754 (×2, 78% O), 848 (83% O), 917 (82% O), 929 (97% O), 933 (99% O). In a polar crystal these are the transverse frequencies.", "The lowest frequency is too near zero to tell whether the crystal would distort, since for such a vibration a real one under 32 cm⁻¹ can't be told from an imaginary one.", "By site, the lowest vibration's kinetic energy is 100% O2.", "With an imaginary vibration, no element's frequency in step with its copies is given, nor the root mean square of all."], "on_the_method": {"caveats": ["The lowest frequency is too near zero to tell whether the crystal would distort, since for such a vibration a real one under 32 cm⁻¹ can't be told from an imaginary one.", "D3's coefficients change steeply with this crystal's size, which may have given it a false cell, energy, modulus or magnetic order."]}}, "run_times": {"this_calculation": ["Our DFT code, PBE+D3 DFPT Γ-point phonons with their ground state, 2 runs (24 atoms, spin-polarised): 25 min (48 k-points) and 3.9 h (225 k-points) on 16 vCPUs (Intel Xeon)."]}}